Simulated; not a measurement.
{"formula": "K2FeSnCl6", "space_group": "P-1", "property": "effective masses", "method": {"name": "r²SCAN+U+rVV10 without spin–orbit coupling or phonons, as the bare bands' conductivity masses, averaged over each edge's carriers at 300 K", "program": "The DFT code and BoltzTraP2 26.3.1", "known_error": "We have no test on magnets, whose masses depend strongly on the functional and the U."}, "notes": ["A carrier's mass is the harmonic mean over directions.", "The distance to the next band is the least at one k-point, among the states within 0.1 eV of the edge.", "Spin–orbit coupling on its heavy atoms can change the masses markedly.", "The moments are held in their order, which a real crystal may have lost at 300 K. Another order, even of nearly the same energy, can halve or double a heavy mass.", "These masses can depend strongly on the U, and with the same U two codes differed by a quarter in one of our tests. Real carriers in such a crystal may hop as small polarons, which are left out.", "The remaining notes are on the crystal's structure and ground state.", "In our tests on five chlorides and bromides, the gap in r²SCAN with a U was up to 1.5 eV too narrow.", "r²SCAN+U+rVV10 can choose the wrong magnetic order, or give one to a crystal that really has none."], "structure": {"cell": {"a": 6.982, "b": 7.32, "c": 7.346, "alpha": 119.79, "beta": 88.86, "gamma": 119.76}, "sites": [["K", "2i", 0.2587, 0.5004, 0.7699], ["Fe", "1a", 0, 0, 0], ["Sn", "1f", 0.5, 0, 0.5], ["Cl", "2i", 0.2423, 0.4759, 0.1898], ["Cl", "2i", 0.1895, 0.0431, 0.319], ["Cl", "2i", 0.2885, -0.0329, 0.8213]], "relaxed_in": "r²SCAN+U+rVV10 (U = 2.5 eV on Fe)", "starting_structure": "a calculated one from the Alexandria database"}, "values": {"electron_mass_mₑ": 2.6, "electron_masses_by_direction_mₑ": {"at 17° from [10−1]": 2.1, "at 22° from [111]": 2.8, "at 7° from [1−10]": 3.0}, "electron_density_of_states_mass_mₑ": 4.0, "effective_density_of_conduction_states_at_300_K_per_cm3": 2e+20, "distance_to_the_next_conduction_band_of_its_spin_eV": 0.06, "hole_mass_mₑ": 1.9, "hole_masses_by_direction_mₑ": {"at 10° from b": 1.0, "at 19° from a": 1.8, "at 2° from the normal to the ab plane": 13}, "hole_density_of_states_mass_mₑ": 2.3, "effective_density_of_valence_states_at_300_K_per_cm3": 8.5e+19, "distance_to_the_next_valence_band_of_its_spin_eV": 0.23}, "ground_state": {"method": "r²SCAN+U+rVV10", "program": "dft", "energy_above_hull_meV_per_atom": 46, "magnetic_order": "antiferromagnetic"}, "notes_on_the_results": {"notes": ["The magnetic cell is twice as large as the crystal's primitive cell. That folds the bands, so the next band can be the same one, brought from another wavevector."]}, "run_times": {"this_property": ["r²SCAN+U+rVV10 single point with band energies, 6 runs (20 atoms, 72 k-points, spin-polarised): from 39 s (bands at 1 k-point) to 3.5 min (bands at 254 k-points) on 16 vCPUs (Intel Xeon), summing to 12 min.", "BoltzTraP2, band interpolation and Boltzmann transport (20 atoms, 12 bands, 557 irreducible k-points): 10 s on 4 vCPUs (Intel Xeon).", "Together these used 3.3 vCPU-hours."]}}